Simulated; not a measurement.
{"formula": "Sr2Pt3GaSi4", "space_group": "P-4m2", "property": "orbital make-up of the electronic states", "method": {"name": "r²SCAN, with Löwdin's projections of the states", "program": "our DFT code", "known_error": "In our tests on 61 crystals, our DFT code and VASP agreed within 0.05 eV on a centre and 1 point on a share nine times in ten, but another choice of orbitals often changes a share by 10 to 60% of itself, and typically moves a centre by 0.1 eV, or by 0.3 for an early metal's d and 0.7 for a metal's p."}, "notes": ["Our DFT code projects the states on free atoms' orbitals, made orthogonal by Löwdin's method, and our own script averages over energy, so counts and shares are approximate.", "A shell's centre is the mean energy of the middle 80% of its filled states, over all its element's atoms, and its marks are the means around their 10% and 90% points. Its count includes its share of the bonds, so a formally empty shell has one too.", "Energies are from the Fermi level, and states are counted down to −12 eV, or −17 for Ga 4s, Ga 4p and Si 3p. A shell may have gaps between its marks, so its centre is a mean and needn't be a level. Weight in a distant band can pull a mark far out, and the centre too.", "Densities of states are of both spins, and are converged to about 5%, except beside narrow peaks and in dips. Those at the Fermi level are averaged over about 0.1 eV, so beside a steep edge they take in its tail.", "The rest of the states lies in shells that aren't named, such as most elements' outer s, or in no orbital, as between the atoms. Most metals' empty p shells aren't projected on, so their neighbours' counts and shares take in part of that weight.", "The empty d shell of Sr is projected on for the shares, and not for the counts.", "The d shell of Sr is wide enough to take in part of the neighbours' states, so its weight at the Fermi level can be too high.", "These states are calculated without spin–orbit coupling, which would split Pt 5d."], "structure": {"cell": {"a": 4.271, "c": 10.139}, "sites": [["Sr", "2g", 0, 0.5, 0.2524], ["Pt", "1a", 0, 0, 0], ["Pt", "2g", 0, 0.5, 0.6188], ["Ga", "1b", 0.5, 0.5, 0], ["Si", "1c", 0.5, 0.5, 0.5], ["Si", "1d", 0, 0, 0.5], ["Si", "2g", 0, 0.5, 0.8617]], "relaxed_in": "r²SCAN", "starting_structure": "a calculated one from the Alexandria database"}, "values": {"filled_shells": {"Pt 5d": {"electrons_per_atom": 9.0, "centre_eV": -4.1, "lower_mark_eV": -6.1, "upper_mark_eV": -1.9}, "Ga 4s": {"electrons_per_atom": 1.1, "centre_eV": -7.09, "lower_mark_eV": -10.5, "upper_mark_eV": -1.7}, "Ga 4p": {"electrons_per_atom": 2.3, "centre_eV": -4.29, "lower_mark_eV": -9.1, "upper_mark_eV": -0.9}, "Si 3p": {"electrons_per_atom": 3.0, "centre_eV": -3.63, "lower_mark_eV": -7.1, "upper_mark_eV": -0.6}}, "states_at_the_fermi_level_per_eV_per_atom": 0.34, "mean_states_per_eV_per_atom_in_ranges_from_the_fermi_level": {"−1.5 to 0 eV": 0.45, "−0.3 to 0 eV": 0.37, "0 to 0.3 eV": 0.32, "0 to 1.5 eV": 0.29}, "shares_at_the_fermi_level_percent": {"Si 3p": 40, "Sr 4d": 19, "Pt 5d": 19, "Ga 4p": 5, "Ga 4s": 2, "the rest": 15}, "states_at_the_fermi_level_per_eV_per_atom_of_its_element": {"Sr 4d": 0.33, "Pt 5d": 0.21, "Ga 4s": 0.07, "Ga 4p": 0.17, "Si 3p": 0.35}}, "ground_state": {"method": "r²SCAN", "program": "our DFT code", "energy_above_hull_meV_per_atom": 12, "magnetic_order": "none"}, "notes_on_the_results": {"notes": ["Within 1.5 eV of the Fermi level the density of states, per eV and atom and averaged over about 0.1 eV, is highest (0.55) at −0.85 eV. Within 1.5 eV of the Fermi level it is lowest (0.22) at the upper end of that range."]}, "run_times": {"this_property": ["Our DFT code, r²SCAN single point with density of states, 2 runs (10 atoms, 256 k-points, 1,575-point k-mesh for the density of states): 26 to 27 s each on 16 vCPUs (AMD EPYC).", "Of these, the runs added for the analysis of the shells (methods run: r²SCAN) used 6.9 vCPU-minutes.", "Of these, the runs added for the analysis of the Fermi level (methods run: r²SCAN) used 7.2 vCPU-minutes.", "A calculation may also rest on runs that weren't added for it."]}}